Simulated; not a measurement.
{"formula": "RbLaW2O8", "space_group": "C2/m", "property": "point defect", "of": {"defect": "W on La's site"}, "method": {"name": "DD-RSH-CAM supercell at one k-point, with the atoms held where r²SCAN left them after a search in PBEsol, and corrected for its size", "program": "VASP 6.6.1, with our DFT code for the band gap and the permittivities, and pydefect 0.10.1 for the correction"}, "notes": ["Charges from +3 to −3 were calculated, in a supercell of 96 atoms whose images lie 10.9 Å apart. There, at one mean-value k-point, away from Γ, VASP relaxed 34 defect structures with PBEsol, and then, with r²SCAN, the best at each charge that the defect held. A relaxation stops, often at its first step in the second functional, once it is predicted to gain under 4 meV more in the first or 8 meV in the second, and that gain is counted. One that runs out of steps may have up to 50 meV left. The size correction (after Kumagai and Oba) uses a static permittivity of 12.3 to 14.2 by axis.", "Where W has a partly filled d or f shell, its levels are less sure, since its structures and spins come from semilocal functionals, and a hybrid too can misplace such a shell.", "Each charge's spin was chosen at a k-point that splits degenerate levels, and in PBEsol unless another came close there, so a higher one may be the true one. Only the nearest neighbours are listed, so longer bonds may be left out.", "The remaining notes are on the crystal's structure and ground state.", "In a wide-gap oxide of Ti, V, Nb, Ta, Mo or W, the gap in r²SCAN is typically 0 to 15% below the measured edge of absorption, by our tests."], "caution": "Some of these results are doubtful; see the notes after them.", "values": {"host_band_gap_eV": 6.7, "stable_charges": [3, 2, 1, 0, -2, -3], "transition_levels": [{"charges": "+3/+2", "above_valence_band_eV": 3.54, "below_conduction_band_eV": 3.16}, {"charges": "+2/+1", "above_valence_band_eV": 4.02, "below_conduction_band_eV": 2.68}, {"charges": "+1/0", "above_valence_band_eV": 4.92, "below_conduction_band_eV": 1.78}, {"charges": "0/-2", "above_valence_band_eV": 4.97, "below_conduction_band_eV": 1.73}, {"charges": "-2/-3", "above_valence_band_eV": 5.81, "below_conduction_band_eV": 0.89}]}, "structure": {"cell": {"a": 10.39, "b": 10.941, "c": 7.682, "beta": 126.03}, "sites": [["Rb", "4i", 0.1853, 0, 0.5322], ["La", "4g", 0, 0.1973, 0], ["W", "4h", 0, 0.3369, 0.5], ["W", "4i", 0.3024, 0, 0.0672], ["O", "4i", 0.0836, 0, 0.9084], ["O", "4i", 0.4859, 0, 0.6547], ["O", "8j", 0.0438, 0.2389, 0.3571], ["O", "8j", 0.1667, 0.3745, 0.0519], ["O", "8j", 0.2154, 0.3743, 0.7307]], "relaxed_in": "r²SCAN", "starting_structure": "a measured one from the Crystallography Open Database"}, "ground_state": {"method": "r²SCAN", "program": "our DFT code", "energy_above_hull_meV_per_atom": 0, "magnetic_order": "none"}, "notes_on_the_results": {"notes": ["VASP then ran DD-RSH-CAM on seven of the defect's structures and on the perfect cell, with the atoms held. Those are the states that were stable in r²SCAN or might become so, with any other spin that lay lowest in PBEsol but that neither of the two could hold, and the hybrid hasn't tested any other charge. The valence-band top is the perfect cell's highest level, moved by r²SCAN's step from its k-point to the true top, and the gap of 6.7 eV is DD-RSH-CAM's by our DFT code. These values leave out spin–orbit coupling, which narrows the ground state's gap by 0.08 eV. DD-RSH-CAM's share of exact exchange falls from 100% at short range to 26% at long range, which is the inverse of the crystal's electronic permittivity, and is half way between at 0.3 Å. Where a band edge is made of d levels whose shell isn't full, DD-RSH-CAM's gap can be far too wide: by 1 to 3 eV in the monoxides from MnO to NiO (Liu et al., 2020, J. Phys.: Condens. Matter 32, 015502). In our tests it is 0.7 eV too wide in TiO₂, whose shell is empty, and in LiCoO₂, whose cobalt has no moment, it is 6.5 eV where HSE06 gives 4.2.", "As the Fermi level rises through the gap, the defect's charge goes from +3 to +2, then +1, then 0, then −2, then −3. (+3/+2) lies 3.54 eV above the valence-band top and 3.16 eV below the conduction-band bottom. (+2/+1) lies 4.02 eV above the valence-band top and 2.68 eV below the conduction-band bottom. (+1/0) lies 4.92 eV above the valence-band top and 1.78 eV below the conduction-band bottom. (0/−2) lies 4.97 eV above the valence-band top and 1.73 eV below the conduction-band bottom. It takes more than one electron at once (negative U), and there the charge −1 lies 0.63 eV higher. (−2/−3) lies 5.81 eV above the valence-band top and 0.89 eV below the conduction-band bottom.", "Counting from the valence-band top, the study from r²SCAN's energies, in HSE06's gap of 5.2 eV, has (+3/+2) at 2.90 eV; (+2/+1) at 3.36 eV; (+1/0) at 3.82 eV; (0/−2) at 4.18 eV; (−2/−3) at 4.81 eV. That puts (+3/+2) 2.30 eV, (+2/+1) 1.84 eV, (+1/0) 1.38 eV, (0/−2) 1.01 eV and (−2/−3) 0.39 eV below HSE06's conduction-band bottom.", "At a charge of +3, it has 6 O at 1.81 to 2.03 Å, where La had 8 O at 2.47 to 2.57 Å (of which 2 O are now 3.34 Å away), and lies 0.7 Å off the site, and 2 O atoms have moved 1.4 to 1.5 Å towards the defect's site. At a charge of +2, with one unpaired electron and 78% of the atoms' spin on one W, it has 6 O at 1.82 to 2.13 Å, where La had 8 O at 2.47 to 2.57 Å (of which 2 O are now 3.34 to 3.37 Å away), and lies 0.7 Å off the site, and 2 O atoms have moved 1.4 to 1.5 Å towards the defect's site. At a charge of +1, with two unpaired electrons and 79% of the atoms' spin on one W, it has 6 O at 1.92 to 2.21 Å, where La had 8 O at 2.47 to 2.57 Å (of which 2 O are now 3.25 to 3.50 Å away), and lies 0.8 Å off the site, and 2 O atoms have moved 1.1 to 1.2 Å towards the defect's site. At a charge of 0, with three unpaired electrons and 71% of the atoms' spin on one W, it has 6 O at 1.97 to 2.20 Å, where La had 8 O at 2.47 to 2.57 Å (of which 2 O are now 3.21 to 3.40 Å away), and lies 0.7 Å off the site, and one O atom has moved 0.7 Å towards the defect's site. At a charge of −2, with three unpaired electrons and 58% of the atoms' spin on one W, it has 4 O at 1.94 to 2.05 Å, where La had 8 O at 2.47 to 2.57 Å (of which 4 O are now 3.41 to 3.68 Å away), and lies 1.2 Å off the site.", "At a charge of −2, DD-RSH-CAM leaves a force of 1.7 eV/Å, net of any in the perfect cell, on an atom, so that state might gain up to some tenths of an eV by relaxing.", "In the study in r²SCAN, the last electron at a charge of −3 is bound hardly more deeply, if at all, than one that traps itself in the perfect crystal, which gains 0.73 eV with its self-interaction avoided. So it may belong or pass to the host, and that charge may not be stable.", "Another form of this crystal is 2 meV per atom lower, so this one may be unstable to a distortion that this supercell can't hold."], "on_the_method": {"known_error": "This sort of defect wasn't checked systematically, but donors' levels deeper than 0.1 eV were 0.4 eV from measured ones on average, and anion vacancies' 0.2 eV."}}, "run_times": {"this_property": ["Our DFT code, r²SCAN DFPT permittivity and Born charges with their ground state (24 atoms, 3×3×3 k-mesh, further k-points of its own for the field's response): 16 s on 16 vCPUs (AMD EPYC).", "Our DFT code, RPA@r²SCAN dielectric matrix at one q-point with its ground state (24 atoms, 1 k-point, 1,473 empty bands, 150 eV screening cutoff): 15 s on 16 vCPUs (AMD EPYC).", "Our DFT code, DD-RSH-CAM single point (24 atoms, 16 k-points): 2.0 min on 16 vCPUs (Intel Xeon).", "Our DFT code, DD-RSH-CAM's screened stand-in single point with band energies (24 atoms, 16 k-points, bands at 4 k-points): 2.8 min on 16 vCPUs (Intel Xeon).", "Our DFT code, r²SCAN single point (24 atoms, 3×3×3 k-mesh): 12 s on 4 vCPUs (Intel Xeon 6975P-C).", "Our DFT code, HSE06 single point with band energies (24 atoms, 16 k-points, bands at 4 k-points): 57 s on 16 vCPUs (AMD EPYC).", "Our DFT code, r²SCAN single point with band energies (24 atoms, 60 k-points, bands at 4 k-points): 9 s on 16 vCPUs (Intel Xeon).", "Our DFT code, r²SCAN DFPT Γ-point phonons, permittivity and Born charges with their ground state (24 atoms, 3×3×3 k-mesh, further k-points of its own for the field's response): 6 s on one H100 GPU.", "pydefect, finite-size charge corrections, 43 runs: 2 to 4 s each on 4 vCPUs, summing to 1.8 min.", "Its runs, timed or not, include those on the perfect crystal, and the semilocal search for the defect's structures."]}}